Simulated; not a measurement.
{"formula": "SrCa2(TeO3)3", "space_group": "P2_1", "property": "band gap", "method": {"name": "HSE06, without phonons or spin–orbit coupling, but for the values that name the coupling", "program": "dft", "known_error": "In our tests on crystals other than halides to which it gave 4 to 6 eV, HSE06 missed 14 measured band gaps by 0.4 eV on average, nearly always too narrow, and 28 edges of absorption by as much, either way."}, "notes": ["The change that spin–orbit coupling makes to the gap is from HSE06 made self-consistent with it."], "values": {"band_gap_eV": 4.61, "gap_type": "direct", "valence_top_at": "Γ", "conduction_bottom_at": "Γ", "least_direct_gap_eV": 4.61, "band_gap_with_spin_orbit_eV": 4.61, "least_direct_gap_with_spin_orbit_eV": 4.61}, "structure": {"cell": {"a": 8.726, "b": 5.718, "c": 11.349, "beta": 109.95}, "sites": [["Sr", "2a", 0.0057, 0, 0.1392], ["Ca", "2a", 0.0205, 0.9427, 0.6155], ["Ca", "2a", 0.302, 0.9937, 0.9482], ["Te", "2a", 0.2585, 0.4967, 0.1712], ["Te", "2a", 0.3072, 0.9174, 0.4798], ["Te", "2a", 0.3325, 0.4389, 0.7534], ["O", "2a", 0.0773, 0.4323, 0.2172], ["O", "2a", 0.1598, 0.1483, 0.4845], ["O", "2a", 0.1629, 0.2394, 0.7538], ["O", "2a", 0.1714, 0.7312, 0.0522], ["O", "2a", 0.1819, 0.6822, 0.5158], ["O", "2a", 0.2038, 0.2553, 0.0514], ["O", "2a", 0.2358, 0.7094, 0.7911], ["O", "2a", 0.2655, 0.8826, 0.3095], ["O", "2a", 0.4633, 0.3389, 0.9137]], "relaxed_in": "r²SCAN", "starting_structure": "a calculated one from the Materials Project"}, "ground_state": {"method": "r²SCAN", "program": "dft", "energy_above_hull_meV_per_atom": 6, "band_gap_eV": 3.78, "band_gap_with_spin_orbit_eV": 3.77, "magnetic_order": "none"}, "run_times": {"this_property": ["HSE06 single point with band energies (30 atoms, 12 k-points, bands at 7 k-points): 61 s on 16 vCPUs (AMD EPYC).", "HSE06 single point (30 atoms, 9 k-points): 19 s on 16 vCPUs (AMD EPYC).", "HSE06+SOC single point (30 atoms, 9 k-points): 61 s on 32 vCPUs (AMD EPYC).", "Together these used 54 vCPU-minutes."]}}